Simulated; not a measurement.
{"formula": "PtAu2Zn8", "space_group": "C2/m", "property": "plasma frequency and Fermi velocity", "method": {"name": "r²SCAN", "program": "The DFT code and BoltzTraP2 26.3.1", "known_error": "In our tests on 28 metals, its plasma frequencies missed the measured ones by 13% in the median and were mostly too high, most of all in the magnets Fe and FeSn, at 1.7 and 2.6 times the measured."}, "notes": ["BoltzTraP2 interpolated the bands from 6941 irreducible k-points. The sums over the Fermi surface are at 300 K, without spin–orbit coupling. The plasma frequency is Drude's, unscreened. All electrons are taken to have one mean free path λ, which isn't calculated. Correlations that make electrons heavier are left out."], "values": {"plasma_frequency_eV": 6.77, "rms_fermi_velocity_1e5_m_per_s": 10.4, "resistivity_times_mean_free_path_1e-16_ohm_m2": 11.6, "lowest_plasma_frequency_eV": 6.3, "highest_plasma_frequency_eV": 7.12, "resistivity_times_mean_free_path_along_best_axis_1e-16_ohm_m2": 10.7, "resistivity_times_mean_free_path_along_worst_axis_1e-16_ohm_m2": 13.2}, "structure": {"cell": {"a": 6.773, "b": 12.38, "c": 4.418, "beta": 110.51}, "sites": [["Pt", "2a", 0, 0, 0], ["Au", "4h", 0, 0.3033, 0.5], ["Zn", "4g", 0, 0.2036, 0], ["Zn", "4i", 0.4006, 0, 0.2028], ["Zn", "8j", 0.2015, 0.104, 0.6398]], "relaxed_in": "r²SCAN", "starting_structure": "a calculated one from the Alexandria database"}, "ground_state": {"method": "r²SCAN", "program": "dft", "energy_above_hull_meV_per_atom": 104, "magnetic_order": "none"}, "notes_on_the_results": {"notes": ["The plasma frequency is 7.12 eV at 3° from c, 6.88 along b and 6.30 at 3° from the normal to the bc plane, with a root mean square of 6.77. On their own k-mesh, these sums have 0.26 states per eV and atom at the Fermi level.", "The resistivity times λ is 10.7 × 10⁻¹⁶ Ω m² at 2° from c, 11.1 along b and 13.2 at 2° from the normal to the bc plane, with a harmonic mean of 11.6."]}, "run_times": {"this_property": ["r²SCAN single point with band energies, 14 runs (11 atoms, 275 k-points): from 18 s (bands at 359 k-points) to 70 s (bands at 1,290 k-points) on 16 vCPUs, summing to 8.8 min.", "BoltzTraP2, band interpolation and Boltzmann transport, 4 runs (11 atoms, 6 bands): from 13 s (359 irreducible k-points) to 40 s (2,580 irreducible k-points) on 4 vCPUs (Intel Xeon), summing to 84 s.", "BoltzTraP2, band interpolation and Boltzmann transport (11 atoms, 6 bands, 6,941 irreducible k-points): 1.9 min on 32 vCPUs (Intel Xeon).", "Together these used 3.4 vCPU-hours."]}}